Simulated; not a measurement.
{"formula": "Hg2MoO4", "space_group": "C2/c", "property": "electronic permittivity and Born charges", "method": {"name": "HSE06 perturbation theory, with the ions held, on the structure from r²SCAN+rVV10", "program": "dft", "known_error": "In our tests of HSE06 on 19 crystals without moments, the electronic permittivity was typically 2% from the measured one, and at worst 35% too low."}, "notes": ["The indices and the reflectance, at normal incidence, hold well below the gap and above the vibrations, and the polarisability is by Clausius and Mossotti's relation. A single permittivity is a mean over directions, and the single index and the reflectance follow from the mean electronic permittivity. The principal indices are listed lowest first, and the birefringence is their spread.", "Tensors have x along a and y in the plane of a and b, and a Born tensor is that of the atom at its site's listed position, with a row for each direction of the field. An element's sites are numbered in the structure's order.", "The structure's stability wasn't tested in HSE06.", "The values leave out spin–orbit coupling.", "The remaining notes are on the crystal's structure and ground state.", "The gap in r²SCAN+rVV10 is typically 20 to 30% too narrow, by our tests."], "caution": "Some of these results are doubtful; see the notes after them.", "values": {"electronic_permittivity": 5.73, "refractive_index": 2.39, "principal_refractive_indices": [2.174, 2.311, 2.671], "birefringence": 0.497, "reflectance_below_the_gap": 0.169, "electronic_polarisability_Å3_per_formula_unit": 16.3, "electronic_permittivity_tensor": [[5.74, 0, 0.75], [0, 4.73, 0], [0.75, 0, 6.73]], "born_charges_e": [{"site": "Hg", "mean": 1.93, "tensor": [[2.12, -0.26, 0.5], [-0.07, 1.58, 0.08], [0.88, -0.22, 2.07]]}, {"site": "Mo", "mean": 6.4, "tensor": [[6.55, 0, 0.61], [0, 5.07, 0], [-1.02, 0, 7.59]]}, {"site": "O1", "mean": -2.86, "tensor": [[-2.16, 0.42, -1.26], [0.23, -1.69, -0.82], [-1.2, -0.72, -4.72]]}, {"site": "O2", "mean": -2.27, "tensor": [[-3.24, 1.36, 0.46], [1.18, -2.43, -0.46], [0.83, -0.91, -1.15]]}]}, "structure": {"cell": {"a": 8.694, "b": 11.555, "c": 4.885, "beta": 114.48}, "sites": [["Hg", "8f", 0.1403, 0.1075, 0.4822], ["Mo", "4e", 0, 0.6016, 0.25], ["O", "8f", 0.1345, 0.451, 0.1444], ["O", "8f", 0.1433, 0.305, 0.6983]], "relaxed_in": "r²SCAN+rVV10", "starting_structure": "a calculated one from the Materials Project"}, "ground_state": {"method": "r²SCAN+rVV10", "program": "dft", "energy_above_hull_meV_per_atom": 0, "magnetic_order": "none"}, "notes_on_the_results": {"notes": ["Those differ slightly, which adds to the error of any difference between the runs, and can by itself fail a check.", "The field's first k-mesh was too coarse, so HSE06's response is from a finer one."]}, "run_times": {"this_property": ["HSE06 single point (14 atoms, 24 k-points): 12 s on 16 vCPUs (AMD EPYC).", "HSE06 DFPT permittivity and Born charges with their ground state (14 atoms, 24 k-points): 13 min on 16 vCPUs (AMD EPYC).", "r²SCAN DFPT permittivity and Born charges with their ground state (14 atoms, 24 k-points): 50 s on 16 vCPUs (AMD EPYC).", "r²SCAN DFPT permittivity and Born charges with their ground state (14 atoms, 72 k-points, further k-points of its own for the field's response): 43 s on 16 vCPUs (AMD EPYC).", "HSE06 DFPT permittivity and Born charges with their ground state (14 atoms, 90 k-points, further k-points of its own for the field's response): 6.4 min on 32 vCPUs (AMD EPYC).", "Together these used 7.3 vCPU-hours."]}}